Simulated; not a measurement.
{"material": "amorphous SiO₂/largely crystalline HfO₂ with an oxide layer of 75% Gd and 25% Th", "family": "dipole layers between amorphous silica and largely crystalline hafnia", "design": {"dopant": "Gd", "codopant": "Th", "share": 25}, "added_cations_1e14_per_cm2": {"Gd": 5.44, "Th": 1.81}, "method": "Learned potentials made this structure. NEP89 quenched the two films, and PET-MAD relaxed them, and then, with every mass set to 25 u, melted the middle of the stack at 5000 K, held it at 3200 K for 4.5 ps, cooled it to 1400 K in 9 ps and then to 100 K, and relaxed it. r²SCAN in VASP at 420 eV (PAW, Γ point, dipole correction) then relaxed it for up to 12 steps, towards 0.12 eV/Å. Atoms tagged 0 stayed where the potentials put them, and those tagged 2 moved as one body. A threshold shift is the vacuum step of a blank, which is the same stack with a layer of HfO₂, less this stack's. The learned potential is poor for open 4f shells, so it melted Y in place of Gd, and only the DFT relaxation tells the two apart. There Gd is trivalent, with its 4f electrons held in the core, so their levels are left out of the gap. Our DFT code has no PAW file of Eu, Gd or Yb with 4f in the core, so VASP calculated these cells. The undoped ones are our DFT code's.", "check_against_measurements": "This method missed its check: for six elements, differences between mean shifts were 0.32 V off, where 0.25 was allowed and predicting no change gives 0.44. That supports a large change's direction, and not its size. The other quantities are unchecked. Measured with Gd alone, in other stacks: about −0.35 V from a cap of unknown dose, though +0.11 V without the gate's silicon overlayer (Caraveo-Frescas et al., Applied Physics Letters, 2012). No measured shift was compared for Th.", "limits": "There is no silicon channel, gate metal or fixed charge, and the layer was put at the interface by hand. The potentials have no explicit long-range electrostatics. PET-MAD's energies favour large dipoles more than r²SCAN's do, so it probably exaggerates differences between layers. The slab's free faces can set its gap. The melt's height is fixed by an assumed volume for each oxide, which the added thickness mostly repeats.", "note": "This is one small glass. Its step scatters from glass to glass by 0.6 to 1.2 V, depending on the layer, so only the mean of many is a prediction. A state's shares are of its weight inside VASP's PAW spheres, and another division would give other shares.", "zero_of_the_shifts": "The blank only adds HfO₂ to HfO₂, which should shift nothing, yet its vacuum step lies 0.26 ± 0.05 V from that of the stack with no layer, for an unknown cause. So the zero of these shifts is unsure by about that much, and those from the blank were mostly more negative than the measured ones.", "threshold_shift_of_all_cells_V": {"mean": -0.355, "standard_error": 0.073, "cells": 128, "mean_from_the_stack_with_no_layer": -0.09}, "r2SCAN": {"vacuum_step_hafnia_less_silica_eV": -0.048, "slab_gap_eV": 4.072, "highest_filled_state_shares": {"O": 0.94, "Si": 0.0, "Hf": 0.06, "Gd": 0.0, "Th": 0.0}, "lowest_empty_state_shares": {"O": 0.5, "Si": 0.26, "Hf": 0.05, "Gd": 0.15, "Th": 0.03}, "threshold_shift_V": -1.575, "largest_force_left_eV_per_angstrom": 0.097, "dopants": {"Gd": {"effective_coordination_number": 5.35, "oxygen_bond_angstrom": 2.302, "share_of_its_oxygens_on_Si": 0.44, "share_of_its_oxygens_on_Hf": 0.48}, "Th": {"effective_coordination_number": 6.41, "oxygen_bond_angstrom": 2.385, "share_of_its_oxygens_on_Si": 0.23, "share_of_its_oxygens_on_Hf": 0.62}}, "Si_O_Si_bridges": 43, "oxygens_on_one_Si": 10, "O_O_bonds": 0}, "structure_from_the_learned_potentials": {"cell_angstrom": [10.5, 10.5, 29.0], "elements": "O Si O Si O O O Si Si Si Si O O O O O O O Si O O O O O O O O Si Si O O O Si Si Si Si O O O O O Si O Si Si O O Si O O O Si Si Si O O Si O O O O O O O O O O Si Si O O Si O O O O Hf O Hf O Hf O O O O O O O Hf O O O O Hf O Hf Hf Hf Hf Hf O O O O O O O O Hf Hf O O O O O O O O Hf Hf O O Hf O Hf O O Hf O Hf O Hf O O Hf O Hf O Hf Hf O Hf O O Gd O Gd O O O O Th Gd Gd Gd O O O O O Th O O Gd O", "tags": "111000110111011110001100110111010010110011110001111000000001000001000001122112111111121221121221221122221211112111222112122222222112112122121122111111111111111111111", "positions_angstrom": [[8.307, 5.475, 13.538], [2.097, 2.771, 11.6], [6.64, 8.53, 13.289], [8.991, 2.382, 6.232], [5.299, 9.043, 7.132], [9.316, 6.219, 5.146], [1.294, 1.492, 12.226], [7.264, 3.54, 10.348], [4.609, 7.704, 7.715], [0.865, 5.147, 10.088], [7.238, 10.009, 12.843], [1.991, 10.315, 10.349], [9.418, 9.768, 7.494], [8.316, 2.268, 10.044], [3.909, 6.86, 11.845], [1.851, 6.47, 10.266], [4.041, 5.197, 9.685], [3.86, 3.095, 8.02], [1.38, 1.75, 6.591], [6.755, 5.609, 5.139], [1.108, 4.149, 11.489], [4.305, 7.698, 9.327], [10.026, 8.776, 5.145], [5.055, 3.831, 5.88], [7.072, 3.616, 11.935], [6.119, 2.767, 9.43], [8.08, 2.36, 7.586], [3.524, 6.635, 10.321], [9.459, 6.606, 13.329], [0.188, 9.538, 12.227], [10.437, 7.407, 7.344], [5.964, 0.458, 12.544], [5.292, 5.45, 5.813], [2.692, 6.386, 6.164], [2.651, 0.914, 9.316], [8.342, 5.941, 8.772], [8.582, 3.046, 14.232], [7.401, 5.077, 9.775], [0.071, 2.704, 6.505], [8.96, 0.892, 5.528], [1.654, 4.116, 9.14], [1.554, 10.388, 11.937], [9.882, 5.58, 9.552], [9.498, 8.864, 11.34], [9.948, 10.167, 5.996], [8.339, 5.241, 7.331], [8.464, 3.611, 5.313], [7.284, 1.738, 8.824], [8.175, 9.775, 11.502], [2.546, 9.677, 12.994], [8.109, 10.413, 14.153], [4.161, 2.634, 6.498], [5.199, 0.071, 7.647], [8.218, 5.172, 5.712], [0.951, 0.298, 5.993], [2.693, 2.35, 5.826], [10.4, 7.28, 5.713], [2.547, 5.174, 7.257], [3.906, 0.121, 8.625], [10.083, 8.784, 9.825], [8.208, 7.57, 8.613], [5.4, 6.366, 7.18], [3.919, 6.022, 5.129], [6.625, 0.3, 8.354], [1.715, 1.569, 8.155], [2.943, 2.163, 10.342], [4.995, 1.237, 6.52], [9.597, 8.398, 8.344], [3.162, 4.442, 8.584], [3.12, 7.67, 7.058], [1.366, 6.71, 5.312], [7.546, 3.995, 13.473], [2.576, 8.974, 16.402], [1.682, 9.847, 23.866], [1.684, 6.349, 23.871], [8.068, 6.424, 20.019], [3.938, 4.745, 19.597], [1.681, 2.847, 23.867], [6.697, 9.946, 18.673], [0.114, 6.279, 20.181], [3.999, 10.487, 16.496], [5.391, 9.69, 20.218], [2.748, 4.116, 15.406], [5.22, 6.333, 20.179], [5.282, 0.847, 17.809], [4.088, 4.6, 21.857], [7.752, 8.121, 18.23], [9.337, 4.605, 21.856], [2.833, 8.098, 23.442], [8.145, 9.791, 20.045], [2.727, 9.577, 18.934], [9.341, 8.097, 21.858], [10.171, 0.901, 17.968], [2.83, 1.098, 23.439], [6.608, 1.1, 22.054], [1.047, 6.242, 18.255], [0.247, 9.847, 22.337], [5.498, 6.349, 22.342], [3.958, 8.35, 19.75], [9.255, 8.131, 19.733], [9.334, 1.104, 21.854], [1.362, 4.6, 22.052], [9.374, 9.851, 23.805], [9.372, 2.852, 23.807], [7.105, 6.24, 16.518], [9.375, 6.349, 23.813], [1.583, 6.544, 16.383], [0.148, 8.09, 18.188], [1.071, 9.953, 17.744], [9.187, 4.691, 19.769], [6.612, 4.601, 22.051], [2.946, 6.679, 18.917], [10.11, 2.889, 20.158], [4.981, 5.027, 17.887], [4.084, 1.099, 21.857], [6.935, 6.349, 23.87], [4.125, 9.85, 23.815], [5.056, 8.756, 15.516], [6.269, 2.658, 18.243], [8.079, 1.1, 23.439], [0.136, 9.894, 15.874], [4.125, 6.347, 23.81], [8.084, 8.098, 23.441], [1.367, 8.099, 22.051], [2.83, 4.597, 23.441], [6.931, 2.851, 23.868], [6.615, 8.098, 22.053], [5.494, 2.85, 22.341], [6.933, 9.848, 23.868], [9.379, 0.993, 19.776], [2.354, 1.16, 17.05], [5.495, 9.848, 22.342], [5.097, 3.156, 19.907], [0.124, 9.858, 20.154], [0.245, 2.85, 22.338], [7.49, 4.357, 18.681], [8.082, 4.6, 23.44], [1.359, 1.098, 22.05], [1.795, 3.093, 16.781], [0.247, 6.35, 22.341], [7.459, 1.457, 19.198], [6.646, 6.344, 18.541], [4.09, 8.105, 21.86], [4.121, 2.849, 23.809], [5.035, 2.241, 13.46], [9.35, 7.636, 14.589], [9.076, 1.17, 15.767], [3.241, 3.293, 12.621], [2.2, 4.233, 18.458], [9.949, 5.067, 17.921], [5.209, 8.104, 18.105], [3.872, 6.835, 16.493], [1.096, 8.297, 14.804], [4.435, 8.573, 13.247], [2.433, 5.202, 13.526], [7.593, 10.258, 16.821], [9.22, 7.368, 11.91], [6.119, 3.974, 14.223], [3.254, 7.051, 14.368], [10.468, 3.025, 16.158], [7.445, 8.439, 15.617], [4.251, 0.987, 14.919], [7.481, 2.632, 16.657], [8.575, 4.388, 16.239], [0.519, 6.197, 13.469]]}, "structure_after_r2SCAN": {"cell_angstrom": [10.5, 10.5, 29.0], "elements": "O Si O Si O O O Si Si Si Si O O O O O O O Si O O O O O O O O Si Si O O O Si Si Si Si O O O O O Si O Si Si O O Si O O O Si Si Si O O Si O O O O O O O O O O Si Si O O Si O O O O Hf O Hf O Hf O O O O O O O Hf O O O O Hf O Hf Hf Hf Hf Hf O O O O O O O O Hf Hf O O O O O O O O Hf Hf O O Hf O Hf O O Hf O Hf O Hf O O Hf O Hf O Hf Hf O Hf O O Gd O Gd O O O O Th Gd Gd Gd O O O O O Th O O Gd O", "tags": "111000110111011110001100110111010010110011110001111000000001000001000001122112111111121221121221221122221211112111222112122222222112112122121122111111111111111111111", "positions_angstrom": [[8.205, 5.703, 13.456], [2.018, 2.926, 11.552], [6.62, 8.735, 13.231], [8.991, 2.382, 6.232], [5.299, 9.043, 7.132], [9.316, 6.219, 5.146], [1.138, 1.677, 12.118], [7.226, 3.56, 10.32], [4.609, 7.704, 7.715], [0.846, 5.208, 10.03], [7.128, 10.217, 12.706], [1.946, 10.392, 10.343], [9.418, 9.768, 7.494], [8.28, 2.281, 10.055], [3.835, 6.945, 11.831], [1.842, 6.526, 10.162], [4.022, 5.219, 9.688], [3.86, 3.095, 8.02], [1.38, 1.75, 6.591], [6.755, 5.609, 5.139], [1.001, 4.277, 11.429], [4.32, 7.712, 9.317], [10.026, 8.776, 5.145], [5.055, 3.831, 5.88], [6.975, 3.697, 11.889], [6.1, 2.786, 9.38], [8.08, 2.36, 7.586], [3.506, 6.673, 10.306], [9.342, 6.86, 13.306], [0.076, 9.72, 12.187], [10.437, 7.407, 7.344], [5.755, 0.518, 12.352], [5.292, 5.45, 5.813], [2.692, 6.386, 6.164], [2.665, 0.96, 9.329], [8.342, 5.941, 8.772], [8.391, 3.296, 14.162], [7.39, 5.085, 9.753], [0.071, 2.704, 6.505], [8.96, 0.892, 5.528], [1.644, 4.13, 9.126], [1.439, 10.579, 11.899], [9.869, 5.631, 9.502], [9.398, 9.043, 11.283], [9.948, 10.167, 5.996], [8.339, 5.241, 7.331], [8.464, 3.611, 5.313], [7.275, 1.742, 8.823], [8.083, 9.981, 11.365], [2.425, 9.962, 12.999], [7.934, 10.788, 13.992], [4.161, 2.634, 6.498], [5.199, 0.071, 7.647], [8.218, 5.172, 5.712], [0.951, 0.298, 5.993], [2.693, 2.35, 5.826], [10.4, 7.28, 5.713], [2.547, 5.174, 7.257], [3.906, 0.121, 8.625], [10.06, 8.86, 9.806], [8.208, 7.57, 8.613], [5.4, 6.366, 7.18], [3.919, 6.022, 5.129], [6.625, 0.3, 8.354], [1.715, 1.569, 8.155], [2.938, 2.222, 10.362], [4.995, 1.237, 6.52], [9.597, 8.398, 8.344], [3.162, 4.442, 8.584], [3.12, 7.67, 7.058], [1.366, 6.71, 5.312], [7.398, 4.263, 13.398], [2.398, 9.545, 16.276], [1.422, 10.512, 23.763], [1.423, 7.014, 23.768], [7.845, 7.06, 19.943], [3.703, 5.372, 19.547], [1.42, 3.511, 23.764], [6.466, 10.593, 18.583], [-0.13, 6.923, 20.104], [3.787, 11.036, 16.426], [5.158, 10.329, 20.112], [2.591, 4.619, 15.413], [4.995, 6.981, 20.097], [5.05, 1.485, 17.714], [3.827, 5.264, 21.754], [7.511, 8.734, 18.164], [9.077, 5.269, 21.753], [2.573, 8.762, 23.339], [7.927, 10.441, 19.923], [2.51, 10.171, 18.784], [9.08, 8.761, 21.754], [9.967, 1.47, 17.867], [2.57, 1.762, 23.336], [6.348, 1.764, 21.95], [0.837, 6.855, 18.224], [-0.013, 10.512, 22.234], [5.238, 7.013, 22.238], [3.734, 8.98, 19.662], [9.022, 8.775, 19.651], [9.074, 1.768, 21.751], [1.102, 5.264, 21.949], [9.113, 10.516, 23.702], [9.111, 3.516, 23.704], [6.835, 6.826, 16.469], [9.115, 7.013, 23.71], [1.405, 7.119, 16.362], [-0.063, 8.698, 18.135], [0.848, 10.519, 17.616], [8.952, 5.33, 19.69], [6.352, 5.265, 21.948], [2.711, 7.284, 18.914], [9.865, 3.532, 20.055], [4.758, 5.642, 17.845], [3.823, 1.763, 21.754], [6.674, 7.013, 23.767], [3.864, 10.514, 23.712], [4.932, 9.186, 15.394], [6.03, 3.283, 18.172], [7.819, 1.764, 23.336], [-0.117, 10.338, 15.794], [3.864, 7.011, 23.707], [7.823, 8.763, 23.338], [1.107, 8.763, 21.948], [2.57, 5.261, 23.338], [6.671, 3.515, 23.765], [6.354, 8.762, 21.95], [5.234, 3.515, 22.238], [6.673, 10.512, 23.764], [9.158, 1.628, 19.679], [2.15, 1.72, 16.89], [5.235, 10.512, 22.239], [4.891, 3.806, 19.849], [-0.125, 10.498, 20.086], [-0.016, 3.514, 22.235], [7.265, 4.983, 18.618], [7.821, 5.264, 23.337], [1.098, 1.763, 21.947], [1.577, 3.659, 16.756], [-0.014, 7.014, 22.238], [7.24, 2.082, 19.086], [6.42, 6.962, 18.514], [3.829, 8.769, 21.757], [3.861, 3.513, 23.706], [4.993, 2.478, 13.244], [9.19, 7.847, 14.594], [8.848, 1.679, 15.689], [3.122, 3.506, 12.572], [1.996, 4.848, 18.395], [9.734, 5.7, 17.857], [4.959, 8.721, 18.022], [3.701, 7.382, 16.441], [0.934, 8.727, 14.714], [4.376, 8.874, 13.168], [2.376, 5.54, 13.441], [7.306, 10.831, 16.7], [9.063, 7.584, 11.874], [5.936, 4.329, 14.051], [3.1, 7.448, 14.305], [10.272, 3.635, 16.099], [7.309, 8.917, 15.584], [4.123, 1.416, 14.803], [7.25, 3.254, 16.607], [8.387, 4.988, 16.168], [0.41, 6.484, 13.373]]}, "run_times": ["melt and quench of 2 cells with the learned potential PET-MAD, 64 runs (165 atoms): 2,091 to 6,829 s each on 4 vCPUs (AMD EPYC, Intel Xeon).", "r²SCAN relaxation in VASP, 128 runs (165 atoms): 1,042 to 4,880 s each on 16 vCPUs (AMD EPYC, Intel Xeon).", "HSE06 single point in VASP, 4 runs (165 atoms): 1,781 to 2,546 s each on 16 vCPUs (AMD EPYC)."]}